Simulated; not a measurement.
{"formula": "SrCa5S6", "space_group": "C2/m", "property": "point defect", "of": {"defect": "Sr vacancy"}, "method": {"name": "HSE06 supercell at one k-point, with the atoms held where r²SCAN left them after a search in PBEsol, and corrected for its size", "program": "VASP 6.6.1, with our DFT code for the band gap and the permittivities, and pydefect 0.10.1 for the correction", "known_error": "This sort of defect wasn't checked systematically, but donors' levels deeper than 0.1 eV were 0.3 eV from measured ones on average, and anion vacancies' 0.5 eV; it binds localised holes less deeply than our study in r²SCAN, by up to 2 eV in the widest gaps."}, "notes": ["At a charge of 0 or above, the vacancy's holes can bond the anions around it in many ways. So further starting structures brought those anions together, or moved one towards the empty site. The most promising new structures, if any, were also relaxed in r²SCAN, and count where it finds them clearly lower. A still lower one isn't ruled out.", "Only the nearest neighbours are listed, so longer bonds may be left out.", "The remaining notes are on the crystal's structure and ground state.", "The gap in r²SCAN is typically 20 to 30% too narrow, by our tests."], "caution": "Some of these results are doubtful; see the notes after them.", "values": {"host_band_gap_eV": 3.42, "stable_charges": null, "transition_levels": [{"charges": "+2/-2", "above_valence_band_eV": null, "below_conduction_band_eV": null}]}, "structure": {"cell": {"a": 7.053, "b": 12.215, "c": 7.05, "beta": 109.49}, "sites": [["Sr", "2a", 0, 0, 0], ["Ca", "2d", 0, 0.5, 0.5], ["Ca", "4g", 0, 0.3331, 0], ["Ca", "4h", 0, 0.1664, 0.5], ["S", "4i", 0.2561, 0, 0.7447], ["S", "8j", 0.2446, 0.3294, 0.746]], "relaxed_in": "r²SCAN", "starting_structure": "a calculated one from the Alexandria database"}, "ground_state": {"method": "r²SCAN", "program": "our DFT code", "energy_above_hull_meV_per_atom": 10, "magnetic_order": "none"}, "notes_on_the_results": {"notes": ["Charges from +4 to −2 were calculated, in a supercell of 48 atoms whose images lie 10.8 Å apart. There, at one mean-value k-point, away from Γ, VASP relaxed 38 defect structures with PBEsol, and then, with r²SCAN, the best at each charge that the defect held. A relaxation stops, often at its first step in the second functional, once it is predicted to gain under 4 meV more in the first or 8 meV in the second, and that gain is counted. One that runs out of steps may have up to 50 meV left. The size correction (after Kumagai and Oba) uses a static permittivity of 11.0.", "VASP then ran HSE06 on seven of the defect's structures and on the perfect cell, with the atoms held. Those are the states that were stable in r²SCAN or might become so, and the hybrid hasn't tested any other charge. The valence-band top is the perfect cell's highest level, moved by r²SCAN's step from its k-point to the true top, and the gap of 3.4 eV is HSE06's by our DFT code.", "As the Fermi level rises through the gap, the defect's charge seems to go from +2 to −2. (+2/−2) isn't settled: at a charge of −1, the study in r²SCAN, with self-interaction taken out, traps its hole, and the hybrid binds it less than that study does, and by under 0.6 eV if at all, on a structure from that study. Whatever that state's energy, the charges 0 and −2 cross 0.72 eV above the valence-band top and 2.70 eV below the conduction-band bottom. The charge of +2 may not be stable at all, since the state at a charge of −1 may lie lower.", "Counting from the valence-band top, the study from r²SCAN's energies, in the same gap, has (+2/−1) at 0.63 eV; (−1/−2) at 0.93 eV. That study's energy at a charge of −1 isn't plain r²SCAN's, whose self-interaction tends to spread a carrier. The trapped hole's energy is taken from its orbital, as calculated in the same structure without that carrier.", "At a charge of −2, its 6 nearest S (at first 2.94 Å away) move about 0.05 Å outwards. At a charge of +2, one S atom nearby moves 2.5 Å, into the empty site, and then has 2 S at 2.11 Å.", "With self-interaction taken out, the study in r²SCAN traps a hole 0.93 eV from the valence-band top, at a charge of −1. Methods can differ by half an eV or more on such a carrier, even on one structure.", "These further numbers aren't settled. A state at a charge of −1 isn't counted, since a carrier is bound less than in r²SCAN with its self-interaction taken out. If it is counted, then by HSE06's own states, at +4, +3, +2, +1, 0, −1 and −2, the metastable (−1/−2) lies 0.47 eV above the valence-band top, and (+2/−2) lies 0.80 eV above the valence-band top. The energy of so spread a hole depends on the cell. At its one k-point, the perfect crystal's highest filled level lies 0.20 eV below the valence-band top, and the hole gains up to 0.11 eV by exchange with itself.", "HSE06 often makes so wide a gap too narrow, by a few tenths of an eV or, in the widest, by over 2 eV, so levels may lie further from one edge or both than is given, and one just inside the true gap may be missed."]}, "run_times": {"this_property": ["Our DFT code, r²SCAN single point (12 atoms, 36 k-points): 7 s on 4 vCPUs (AMD EPYC).", "Our DFT code, HSE06 single point with band energies (12 atoms, 36 k-points, bands at 1 k-point): 30 s on 16 vCPUs (AMD EPYC).", "Our DFT code, r²SCAN single point with band energies (12 atoms, 4×4×4 k-mesh, bands at 4 k-points): 8 s on 4 vCPUs (AMD EPYC).", "Our DFT code, r²SCAN DFPT Γ-point phonons, permittivity and Born charges with their ground state (12 atoms, 36 k-points, further k-points of its own for the field's response): 26 s on 16 vCPUs (AMD EPYC).", "pydefect, finite-size charge corrections, 46 runs: 2 to 4 s each on 4 vCPUs, summing to 1.8 min.", "Its runs, timed or not, include those on the perfect crystal, and the semilocal search for the defect's structures."]}}